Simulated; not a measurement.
{"formula": "Cr2RhB2", "space_group": "Immm", "property": "magnetic ordering temperature, exchange couplings and magnons", "method": {"name": "r²SCAN linear response, with a classical Monte Carlo", "program": "The DFT code and UppASD 6.0.2"}, "notes": ["These values belong to the calculated collinear order, which may well not be the real one, and another order would have others.", "The spins are turned slightly, with all the electrons free to relax, and the energy is mapped on E = −Σ J e·e over pairs of unit vectors, so a positive J favours parallel spins.", "The Curie–Weiss temperature is much rougher than an ordering temperature, and can have the wrong sign where couplings compete.", "A coupling's neighbours are the number of such pairs that an atom of its first site has, on average.", "The remaining notes are on the crystal's structure and ground state.", "r²SCAN puts the magnetic metals Cr, Fe and Co too low in energy beside many of their compounds, so one that has been made can seem unstable, most of all where that element is among its competing phases.", "r²SCAN can give a metal moments that are too large, or that the real one lacks, and can choose the wrong order."], "caution": "Some of these results are doubtful; see the notes after them.", "structure": {"cell": {"a": 2.873, "b": 4.837, "c": 7.488}, "sites": [["Cr", "4i", 0, 0, 0.3046], ["Rh", "2b", 0, 0.5, 0.5], ["B", "4g", 0, 0.3277, 0]], "relaxed_in": "r²SCAN", "starting_structure": "a guess, made by putting other elements into a known structure and scaling its cell"}, "values": {"neel_temperature_K": 1210, "mean_field_temperature_K": 1550, "curie_weiss_temperature_K": -1110, "model_keeps_the_order": true, "magnon_bandwidth_meV": 329, "fastest_magnon_speed_km_per_s": 110, "slowest_magnon_speed_km_per_s": 64, "mean_spins_with_what_they_induce_μB": {"Cr": 2.71}, "chief_couplings": [{"pair": "Cr–Cr", "distance_Å": 2.87, "neighbours": 2, "spins": "parallel", "J_meV": 5.7}, {"pair": "Cr–Cr", "distance_Å": 2.93, "neighbours": 5, "spins": "opposed", "J_meV": -56.5}, {"pair": "Cr–Cr", "distance_Å": 4.1, "neighbours": 2, "spins": "opposed", "J_meV": -25.2}, {"pair": "Cr–Cr", "distance_Å": 4.84, "neighbours": 2, "spins": "parallel", "J_meV": 8.2}, {"pair": "Cr–Cr", "distance_Å": 5.39, "neighbours": 2, "spins": "opposed", "J_meV": 17.1}, {"pair": "Cr–Cr", "distance_Å": 5.65, "neighbours": 2, "spins": "opposed", "J_meV": -15.0}, {"pair": "Cr–Cr", "distance_Å": 5.75, "neighbours": 2, "spins": "parallel", "J_meV": 10.7}]}, "ground_state": {"method": "r²SCAN", "program": "dft", "energy_above_hull_meV_per_atom": 111, "magnetic_order": "antiferromagnetic"}, "notes_on_the_results": {"notes": ["In this calculation it is a metal.", "All of one atom's couplings add up to: Cr +400 meV. In such a sum each counts as positive where it favours this order. The model fades them out between 12 and 24 Å, and each sum is of the faded ones, though the chief couplings are given whole. In the model, parallel spins lie 343 meV per spin above this order, with the structure held.", "In the model this order is stable against every small turn, so no spiral, canting or other order lies lower.", "The magnons are from linear spin-wave theory without anisotropy. The higher magnons would be broadened by the electrons' spin flips.", "The response is on a k-mesh of 2,592 points, with a smearing of 0.1 eV.", "A metal's distant couplings converge slowly. In our test on 142 metals of up to 16 atoms, by the force theorem, a k-mesh 1.5 times as fine, with the couplings faded out by 36 Å, changed the mean-field temperature by a median 1%. It changed those stiffnesses and magnon speeds that we would give as values by a median 3%, and one in ten by over 14%, and it reversed the order's stability against small turns in 9 of the metals."]}, "run_times": {"this_property": ["r²SCAN single point (5 atoms, 300 k-points, spin-polarised, light settings): 10 s on 4 vCPUs (AMD EPYC).", "r²SCAN single point with exchange couplings (5 atoms, 2,592 k-points, spin-polarised): 8.7 min on 8 vCPUs (Intel Xeon).", "UppASD, classical Heisenberg Monte Carlo temperature scan with the model's ground state and spin waves (2 spins and 2,232 couplings per cell, supercells of some thousands of spins): 7.5 min on 4 vCPUs (AMD EPYC).", "Together these used 1.7 vCPU-hours."]}}